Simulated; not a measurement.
{"formula": "CaH4As2O8", "space_group": "P-1", "property": "band gap under pressure", "method": {"name": "r²SCAN, from cells of slightly less and more volume with the shape and atoms relaxed, at 0 K", "program": "dft", "known_error": "In our tests of r²SCAN on nine mostly stiff crystals without moments, the gap's dE/d ln V was on average 1.0 eV from the measured one and its dE/dP 7 meV per GPa, though a soft crystal's error per GPa can be many times that."}, "notes": ["The remaining notes are on the crystal's structure and ground state.", "The gap in r²SCAN is typically 20 to 30% too narrow, by our tests."], "values": {"gap_slope_with_pressure_meV_per_GPa": 39.4, "gap_slope_with_log_volume_eV": -1.65, "least_direct_gap_slope_with_log_volume_eV": -1.27, "hydrostatic_bulk_modulus_GPa": 41.9}, "structure": {"cell": {"a": 5.724, "b": 7.681, "c": 8.545, "alpha": 110.28, "beta": 109.77, "gamma": 92.68}, "sites": [["Ca", "2i", 0.1866, 0.8116, 0.4163], ["H", "1a", 0, 0, 0], ["H", "1h", 0.5, 0.5, 0.5], ["H", "2i", 0.1401, 0.6056, 0.7614], ["H", "2i", 0.2243, 0.4841, 0.0085], ["H", "2i", 0.4227, 0.1766, 0.0691], ["As", "2i", 0.1704, 0.2326, 0.3135], ["As", "2i", 0.4851, 0.239, 0.8427], ["O", "2i", 0.0251, 0.0924, 0.3759], ["O", "2i", 0.0327, 0.4331, 0.3284], ["O", "2i", 0.1607, 0.1361, 0.1012], ["O", "2i", 0.2201, 0.3248, 0.8131], ["O", "2i", 0.2616, 0.5987, 0.1206], ["O", "2i", 0.4237, 0.7908, 0.9539], ["O", "2i", 0.4714, 0.3325, 0.4564], ["O", "2i", 0.497, 0.9405, 0.3267]], "relaxed_in": "r²SCAN", "starting_structure": "a measured one from the Crystallography Open Database"}, "ground_state": {"method": "r²SCAN", "program": "dft", "energy_above_hull_meV_per_atom": 23, "band_gap_eV": 4.84, "magnetic_order": "none"}, "notes_on_the_results": {"notes": ["With 2% less and more volume (steps of 0.02 in ln V), and the shape and atoms relaxed, the pressure changes by +0.88 and −0.79 GPa, which is a bulk modulus of 41.9 GPa. Each 1% of volume changes a by 0.14%, b by 0.43% and c by 0.52%, and the angles too.", "The r²SCAN gap changes by +34 meV when squeezed and by −32 meV when stretched, so dE/d ln V is −1.65 eV and dE/dP is 39.4 meV per GPa.", "The least direct gap changes by +26 meV when squeezed and by −25 meV when stretched, so its dE/d ln V is −1.27 eV and its dE/dP is 30.3 meV per GPa."]}, "run_times": {"this_property": ["r²SCAN relaxation in a fixed cell, 11 runs (30 atoms, 140 k-points): from 27 s (3 steps) to 52 s (7 steps) on 16 vCPUs, summing to 7.4 min.", "r²SCAN single point with band energies, 3 runs (30 atoms, 36 k-points): from 13 s (bands at 69 k-points) to 15 s (bands at 83 k-points) on 16 vCPUs (AMD EPYC), summing to 41 s.", "Together these used 2.1 vCPU-hours."]}}